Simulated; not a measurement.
{"formula": "Y2CrS4", "space_group": "Pca2_1", "property": "band gap and magnetic moments under pressure", "method": {"name": "r²SCAN, from cells of slightly less and more volume with the shape and atoms relaxed, at 0 K", "program": "dft", "known_error": "In our tests of r²SCAN on nine mostly stiff crystals without moments, the gap's dE/d ln V was on average 1.0 eV from the measured one and its dE/dP 7 meV per GPa, though a soft crystal's error per GPa can be many times that, and those tests say nothing of a magnet's slopes."}, "notes": ["The remaining notes are on the crystal's structure and ground state.", "r²SCAN can choose the wrong magnetic order, or give one to a crystal that really has none.", "r²SCAN puts the magnetic metals Cr, Fe and Co too low in energy beside many of their compounds, so this crystal's energy above the hull may be too high."], "caution": "The crystal's structure or ground state is in some doubt; see the notes after the results.", "values": {"gap_slope_with_pressure_meV_per_GPa": -76.2, "gap_slope_with_log_volume_eV": 5.73, "least_direct_gap_slope_with_log_volume_eV": 5.73, "log_moment_slope_with_log_volume": 0.21, "hydrostatic_bulk_modulus_GPa": 75.1}, "structure": {"cell": {"a": 12.625, "b": 7.542, "c": 12.552}, "sites": [["Y", "4a", 0.1083, 0.112, 0], ["Y", "4a", 0.1277, 0.6136, 0.3606], ["Y", "4a", 0.1359, 0.3628, 0.6917], ["Y", "4a", 0.135, 0.863, 0.6953], ["Cr", "4a", 0.1113, 0.6124, 0.9922], ["Cr", "4a", 0.127, 0.1148, 0.3643], ["S", "4a", 0.0083, 0.1145, 0.8078], ["S", "4a", 0.0265, 0.6129, 0.5548], ["S", "4a", 0.0288, 0.6155, 0.8173], ["S", "4a", 0.0524, 0.1149, 0.5466], ["S", "4a", 0.2086, 0.1115, 0.189], ["S", "4a", 0.2108, 0.6137, 0.1623], ["S", "4a", 0.2251, 0.8505, 0.9157], ["S", "4a", 0.2408, 0.3476, 0.9084]], "relaxed_in": "r²SCAN", "starting_structure": "a calculated one from the Materials Project"}, "ground_state": {"method": "r²SCAN", "program": "dft", "energy_above_hull_meV_per_atom": 28, "band_gap_eV": 0.37, "magnetic_order": "antiferromagnetic"}, "notes_on_the_results": {"notes": ["With 1% less and more volume (steps of 0.01 in ln V), and the shape and atoms relaxed, in the same magnetic order, the pressure changes by +0.77 and −0.73 GPa, which is a bulk modulus of 75.1 GPa. Each 1% of volume changes a by 0.39%, b by 0.33% and c by 0.28%.", "The r²SCAN gap changes by −57 meV when squeezed and by +58 meV when stretched, so dE/d ln V is 5.73 eV and dE/dP is −76.2 meV per GPa.", "The gap stays direct, so the least direct gap has nearly the same slope.", "The integral of the spin density's size, which is 0.61 μB per atom, changes by −0.21% when squeezed and by +0.21% when stretched, so d ln m/d ln V is 0.21.", "The remaining notes are on the crystal's structure and ground state.", "Without a U, the gap in r²SCAN of a compound with moments on an open d shell can be several times too narrow."]}, "run_times": {"this_property": ["r²SCAN relaxation in a fixed cell, 6 runs (56 atoms, 45 k-points, spin-polarised): from 2.4 min (1 step) to 7.3 min (6 steps) on 16 vCPUs (AMD EPYC), summing to 31 min.", "r²SCAN single point with band energies, 3 runs (56 atoms, 45 k-points, bands at 10 k-points, spin-polarised): 97 s to 1.7 min each on 16 vCPUs (AMD EPYC), summing to 5.0 min.", "Together these used 9.5 vCPU-hours."]}}